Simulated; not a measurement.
{"formula": "AgInGa4", "space_group": "C2/m", "property": "Bader charges", "method": {"name": "r²SCAN, with Bader's analysis of the density", "program": "our DFT code", "known_error": "In our tests on over 100 crystals, our DFT code's and VASP's mean charges of an element differed by 0.01 e in the median, and by about 0.3 e at most, in perchlorates, where our DFT code's match a calculation with all the electrons."}, "notes": ["Sites are numbered by element in the order of the structure's list, and are given only where an element's atoms differ by 0.05 e or more.", "A Bader charge is not an oxidation state: in a salt it's usually smaller, and in an alloy it also counts how the atoms share the space.", "Our own script averages the atoms' charges, and gives any maximum of the density on a bond between two like atoms of a non-metal or metalloid to those atoms.", "Electrons between the atoms, as in an electride, count as an atom's unless the density has a maximum there."], "values": {"mean_charges_e": {"Ag": -0.29, "In": 0.31, "Ga": -0.01}, "charges_of_unlike_sites_e": {"Ga1": -0.03, "Ga2": 0.04, "Ga3": -0.02}, "mean_basin_volumes_Å3": {"Ag": 20.0, "In": 23.3, "Ga": 18.5}}, "structure": {"cell": {"a": 12.872, "b": 5.66, "c": 6.546, "beta": 100.76}, "sites": [["Ag", "4i", 0.0795, 0, 0.3654], ["In", "4i", 0.332, 0, 0.6644], ["Ga", "4g", 0, 0.2655, 0], ["Ga", "4i", 0.2012, 0, 0.0628], ["Ga", "8j", 0.1262, 0.2621, 0.7186]], "relaxed_in": "r²SCAN", "starting_structure": "a calculated one from the Alexandria database"}, "ground_state": {"method": "r²SCAN", "program": "our DFT code", "energy_above_hull_meV_per_atom": 100, "magnetic_order": "none"}, "run_times": {"this_property": ["Our DFT code, r²SCAN single point with Bader charges (12 atoms, 420 k-points): 21 s on 16 vCPUs (Intel Xeon)."]}}